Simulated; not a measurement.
{"fragment": "CCHCCHCHCC", "formula": "C7H3", "face": "Ru(0001)", "about": "Part of a network of reactions for the thermal atomic layer deposition of Ru on itself. The slab was cut from the crystal at rev-vdW-DF2's lattice (a = 2.711, c = 4.276 Å), and is 6.4 Å thick, with its lowest 50% of atoms held. In rev-vdW-DF2's tests of this slab with Cl, CO and an adatom, a finer k-mesh than the energies' moved an energy of adsorption by up to 0.01 eV (0.5%), a wider cell (where the site was the same) by 0.01 eV (0.6%), and more held layers by 0.07 eV (3.3%), where the percentages are of those energies' mean size.", "method": "Plane-wave PAW DFT. rev-vdW-DF2 made the structures and vibrations, from starts that learned potentials proposed, and r²SCAN+rVV10, optB88-vdW and RPBE are single points on those structures. optB88-vdW is close kin to rev-vdW-DF2, so their agreement shows little, and RPBE has no dispersion, so it binds large fragments too weakly. A star marks what is adsorbed. Each fragment is alone in its cell on a clean face, where a film that grows is crowded and rough. Energies are electronic, with no zero-point energy unless they say so. The slab is Ru64, with its lowest 32 atoms held, in a cell of 1.02 nm² by 22.5 Å, with a dipole correction. Its k-mesh is 2×2 shifted for structures and 3×3 shifted for energies, which are extrapolated from a Gaussian smearing of 0.2 eV. Each energy had a search for lower electronic states. rev-vdW-DF2's also tested for a magnet, and the other methods have spin only where it found one. Free molecules and solids were relaxed in rev-vdW-DF2 too, in cells and meshes of their own, and each method has one cutoff for them and the slab. Atoms count as bonded within 1.22 times the sum of their covalent radii plus 0.1 Å, and hollows of different stacking aren't told apart. Wavenumbers are with the slab held still, so by the reduced mass the stretch of a bond to one of its atoms is too low, by up to about half where that atom is much the lighter.", "search": "The learned potential PET-MAD relaxed 112 starts, which were made by docking it at random sites. It then tried 96 changes to the lowest. Another learned potential relaxed 144 more starts. DFT relaxed 5 of the proposed structures.", "known_errors": ["Against 9 binding energies of H, O and small molecules on Ru, Rh and Ir, derived from measurements, the mean absolute error was 0.33 eV (29% of the mean size) in rev-vdW-DF2, 0.49 (43%) in r²SCAN+rVV10, 0.33 (29%) in optB88-vdW and 0.29 (25%) in RPBE. In rev-vdW-DF2, all of them were too strong. RPBE's error is mostly that of NH₃ and two alkanes, which it binds too weakly or not at all. In rev-vdW-DF2, 7 differences between them of over 0.2 eV (0.61 on average) were 25% off, and 100% had the right sign. So rev-vdW-DF2 missed our pass mark (0.2 eV and 25%, with differences under 50% off and 85% right in sign). Trends between faces are barely tested. No measured case had a halogen, a precursor or a large ligand, or was on Mo or a compound.", "A random 75 early fragments were searched again, about three times as hard and from another seed. In rev-vdW-DF2 that found a state over 0.1 eV lower (3% of a mean formation energy) in 6 of them, by at most 0.8 eV. The larger ones among them had had about 50 to 65 starts on PET-MAD, where later ones have 112."], "first_starts_that_became_something_else_on_PET-MAD": {"cyclo[C(C)CCHCCHCH]*": 4, "cyclo[CCCCHCCHCH]*": 2, "CHCCH(C)CHCC*": 1, "CCHCH(C)CCHC*": 1}, "formation_energy_eV": {"reaction": "7 CH4(g) → CCHCCHCHCC* + 12.5 H2(g)", "rev-vdW-DF2": 7.06, "r²SCAN+rVV10": 7.85, "optB88-vdW": 7.32, "RPBE": 9.55, "range": "2.49 eV, 31% of their mean size (0.79 eV without RPBE)", "signs": "agree"}, "in_rev-vdW-DF2": {"bonded": "C to 3 Ru (×3); C to 1 Ru (×3); C to 2 Ru", "bonds_to_the_slab_Å": {"C1–Ru(s)": [1.99, 2.16, 2.19], "C2–Ru(s)": [2.08, 2.38, 2.51], "C3–Ru(s)": [2.3], "C5–Ru(s)": [2.23], "C7–Ru(s)": [2.1, 2.22], "C8–Ru(s)": [2.2], "C10–Ru(s)": [2.0, 2.0, 2.09]}, "own_bonds_Å": {"C1–C2": 1.36, "C2–C3": 1.43, "C3–C5": 1.43, "C5–C7": 1.46, "C7–C8": 1.43, "C8–C10": 1.44}, "bader_charge_e": -1.49, "bader_charges_e": {"C1": -0.42, "C2": -0.31, "C3": -0.04, "C5": -0.09, "C7": -0.26, "C8": -0.06, "C10": -0.5}, "work_function_eV": {"clean": 5.3, "with_it": 4.72}, "d_band_centre_of_the_bonded_atoms_when_clean_eV": -1.46, "largest_move_of_a_slab_atom_Å": 0.17, "wavenumbers_cm-1": "197 208 260 290 305 315 387 409 414 457 480 509 538 593 714 798 833 868 891 973 1115 1137 1221 1283 1324 1363 1498 3012 3018 3031", "poses_and_their_eV_above_it_on_the_structures_mesh": [["C to 3 Ru (×3); C to 1 Ru (×3); C to 2 Ru", 0.0], ["C to 3 Ru (×2); C to 2 Ru (×2); C to 1 Ru (×3)", 0.1], ["C to 3 Ru (×2); C to 2 Ru; C to 1 Ru (×2)", 0.34], ["C to 3 Ru (×2); C to 1 Ru (×3)", 0.46]], "structure_Å": "C1 0.00 0.00 1.45; C2 -1.02 -0.88 1.70; C3 -2.27 -1.13 2.33; H4 -2.70 -0.29 2.89; C5 -3.10 -2.29 2.23; H6 -4.07 -2.18 2.73; C7 -2.82 -3.63 1.70; C8 -1.75 -4.49 2.11; H9 -1.08 -4.21 2.94; C10 -1.48 -5.61 1.25; Ru(s) -0.05 -1.67 0.04; Ru(s) -1.43 0.77 0.03; Ru(s) 1.27 0.74 0.11; Ru(s) -2.86 -1.55 0.15; Ru(s) -4.13 -3.99 0.10; Ru(s) -1.41 -3.93 0.01; Ru(s) -2.89 -6.38 0.05; Ru(s) -0.02 -6.34 0.09"}, "run_times": ["a search for a fragment's poses with the learned potential PET-MAD (74 atoms): 398 s on 16 vCPUs (AMD EPYC).", "relaxations with a learned potential, and not DFT (74 atoms): 18 s on one shared H100.", "rev-vdW-DF2 relaxation of a slab, 6 runs (64 to 74 atoms): 29 to 92 s each on 16 vCPUs (AMD EPYC).", "rev-vdW-DF2 single point on a slab, with a search for lower electronic states, 3 runs (64 to 74 atoms): 16 to 310 s each on 16 vCPUs (AMD EPYC).", "r²SCAN+rVV10 single point on a slab, with a search for lower electronic states, 2 runs (64 to 74 atoms): 120 to 130 s each on 16 vCPUs (AMD EPYC).", "optB88-vdW single point on a slab, with a search for lower electronic states, 2 runs (64 to 74 atoms): 32 to 41 s each on 16 vCPUs (AMD EPYC).", "RPBE single point on a slab, with a search for lower electronic states, 2 runs (64 to 74 atoms): 24 to 34 s each on 16 vCPUs (AMD EPYC).", "rev-vdW-DF2 force constants of an adsorbate by finite differences in the DFT code, 2 runs (74 atoms): 364 to 610 s each on 16 vCPUs (AMD EPYC)."]}